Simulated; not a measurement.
{"property": "capture of carriers at a defect's level", "host": "wurtzite GaN", "formula": "GaN", "space_group": "P6_3mc", "defect": "Mn on a site of Ga next to Si on a site of Ga", "symbol": "Mn_Ga–Si_Ga", "level": "(+1/0)", "series": ["Capture at the levels of Mn_Ga–Si_Ga in wurtzite GaN", "Capture at the (+1/0) level of Mn_Ga in wurtzite GaN, alone and with a neighbouring defect", "Capture at the (+1/0) level of Si_Ga in wurtzite GaN, alone and with a neighbouring defect"], "method": "Every value is calculated by DFT, and not measured, in our plane-wave PAW DFT code. Each is under its method's name: the screened hybrid HSE06; DD-r²SCAN, which is r²SCAN with a share of 1/ε∞ = 0.184 of unscreened exact exchange; the middle-range hybrid HISS; or plain r²SCAN, whose gap is too narrow. The cell has 156 sites, on r²SCAN's lattice, with one mean-value k-point and smooth cutoffs centred on 480 eV (HSE06 and HISS) and 510 eV (DD-r²SCAN and r²SCAN). Each charge's start came from a search of many sites, shapes and spins in r²SCAN and HSE06, on an earlier build. HSE06 relaxed those starts. To find two states that a downhill path joins, one charge's structure is then given the other charge and relaxed. Each method relaxed both states at those spins, and followed each along the line through the minima, with closed shells kept unpolarised. Lower electronic states were searched for at both minima's structures, and not at the other points. The points take a looser SCF tolerance than the default, which moved a test's energy by under 0.2 meV. Where the carrier leaves its orbital on the defect, the difference of the two curves is extended as a straight line. Levels have Kumagai and Oba's correction (Phys. Rev. B 89, 195205), and count from that method's own band edges. The ions beyond the cell are added, as a second vibration that a point charge displaces, to the relaxation energies, Huang–Rhys factors, light, barriers and cross-sections. Cross-sections follow Alkauskas, Yan and Van de Walle (Phys. Rev. B 90, 075202), on each method's anharmonic curves. All take HSE06's electron–phonon coupling with the bands within 26 meV of the edge, uncorrected for the cell's charge, and a point charge's Sommerfeld factor at HSE06's harmonic mean mass. That analysis is by our own code. There is no spin–orbit coupling, dispersion term, vibrational entropy or narrowing of the gap by vibrations.", "lab_check": {"result": "This kind missed most of the marks that were set before it was compared with measurements. Only its levels passed. The figures are HSE06's, mostly for Si, Ge and GaN, and no gate oxide or silicon nitride was checked.", "levels": "Passed in HSE06 and DD-r²SCAN, and missed in the other two. 55 of 57 were found, and missed by 0.13 eV on average (10% of the gap), and by up to 0.67. DD-r²SCAN's missed by 0.13, HISS's by 0.18 and r²SCAN's by 0.28. Differences within a host missed by 0.14 eV, which is 90% of their mean size, though those over 0.2 eV had the right sign in 93% of pairs. The only three in oxides (Ga₂O₃ and ZnO) were all about 0.4 eV too shallow (34 to 71% of their depth). HSE06's gaps of GaN and AlN are 8% too narrow, and the other hybrids' 5 to 16% too wide. Oxides' gaps may be further off.", "relaxation_energies": "Missed. 20 were too large by 0.17 eV on average (53% of the measured mean), as an offset and not a factor, and the other hybrids' were larger still. In GaN about 0.07 eV of that comes from how the measured ones are defined. Changes within a host were good to 28%, and those over 0.1 eV had the right sign in 96% of pairs. Ten phonon energies were 37% too low, largely as they leave out the ions beyond the cell.", "light": "Missed. All 16 energies were too low, by 0.45 eV on average (17%; DD-r²SCAN's missed by 12% and HISS's by 11%) and by up to 1.3 in ZnO, though changes over 0.2 eV within a host all had the right sign. Ten widths in GaN were within 11% on average, but their order was unreliable.", "cross_sections": "Missed badly. 30 of 44 got a value. The 16 that release under three times their relaxation energy were off by a median factor of 10, and by up to 10⁵. The other 14 were off by a median factor of about 6,000, and by up to 10¹⁰ or more, nearly all too low, as were all 7 at attractive centres.", "barriers": "Missed. The cross-sections' own had a value for only 11, which missed by 0.02 eV on average, or as much as their size. Of the 16 classical barriers on the curves, 8 were under 0.1 eV, and the rest were 0.12 to 2.3 eV. So a high barrier or a small cross-section here doesn't show that the real capture is slow."}, "known_error": "A random sample, of 69 levels of 25 defects, was repeated in HSE06 in a cell about twice as large, at one k-point. In gaps over 2 eV the levels moved by 0.3% of the gap on average, the relaxation energies by 1.5% of their mean and the barriers by 5% of theirs. In narrower gaps those were 1.3%, 7% and 27%, the last mostly in a few cases. Cross-sections typically moved under twofold, but at worst by over 10⁵ (in Ge). By the later, fuller set of those repeats, about one in nine distances between the minima, and one in seven Huang–Rhys factors, moved by 10% or more. Searching 26 crossings in all coordinates changed their barriers by about 20% of their mean, and lowered 5 by over 0.1 eV. In a small cell, VASP's HSE06 repeated 172 sums of the two relaxation energies to 0.3% of their mean in the wider gaps, and to 0.5% in the narrower. In one more it ended in another electronic state, and was 55% higher. A barrier that rests on an extended curve is rough. Searching 61 defects again, with three times the random moves, found a lower state at 7 of their 183 stable charges (4%).", "definitions": "Q is the mass-weighted distance along the straight line from the higher charge's minimum (x = 0) to the lower's (x = 1). A charge's relaxation energy is its energy at the other's structure above its own minimum. Its phonon energy is from the cell's curvature along Q about that minimum, and its Huang–Rhys factor counts the phonons in its relaxation. A barrier on the curves is the least classical energy at which the two states meet, with the carrier at its band's edge. Tunnelling or a crossing off the line can make a real activation energy far lower, and a repulsive centre's field adds to it. Marcus's is (released − λ)²/4λ, for the mean relaxation energy λ, where the two are within twofold. A capture is inverted if it releases more than the final charge's relaxation energy. Light's energies are vertical ones, between the level and that band's edge. They're given where they lie in the gap and both charges keep the carrier on the defect, and don't show that it glows. A width is at half height, for a Gaussian. It takes one vibration along the line for all those in the cell, and so is narrower than they would give wherever soft and stiff ones both take part. A cross-section is for direct capture by many phonons alone, into one final structure, and is the coefficient over √(3kT/m), with the density-of-states mass. It leaves out capture through excited or hydrogen-like states, other vibrations, Auger capture and light, so a real one can be far larger. The carrier is taken to be in its band, though many oxides trap holes by themselves. A host's atom between the sites, with an empty site beside it, has sometimes just swung aside by about 1 Å, with its bonds whole. A small v is a vacancy.", "band_gap_eV": {"HSE06": 3.21, "DD-r²SCAN": 3.69, "HISS": 4.06, "r²SCAN": 2.36}, "level_above_valence_band_eV": {"HSE06": 1.2, "DD-r²SCAN": 1.35, "HISS": 1.26, "r²SCAN": 1.02}, "distance_between_the_minima_u½Å": {"HSE06": 1.38, "DD-r²SCAN": 1.36, "HISS": 1.37, "r²SCAN": 1.34}, "longest_move_of_an_atom_Å": {"HSE06": 0.16, "DD-r²SCAN": 0.15, "HISS": 0.16, "r²SCAN": 0.14}, "part_of_each_relaxation_energy_from_ions_beyond_the_cell_eV": 0.14, "states": [{"charge": 1, "net_spin_μB": 4, "structure_in_HSE06": "One Mn lies on a 4-fold site of Ga, with 4 N at 1.94 to 2.09 Å. One Si lies on a 4-fold site of Ga, with 4 N at 1.75 to 1.79 Å. Those two atoms are 3.20 Å apart.", "relaxation_energy_eV": {"HSE06": 0.65, "DD-r²SCAN": 0.64, "HISS": 0.71, "r²SCAN": 0.57}, "phonon_energy_meV": {"HSE06": 50, "DD-r²SCAN": 50, "HISS": 54, "r²SCAN": 47}, "Huang_Rhys_factor": {"HSE06": 12.0, "DD-r²SCAN": 11.0, "HISS": 12.0, "r²SCAN": 11.0}}, {"charge": 0, "net_spin_μB": 5, "structure_in_HSE06": "One Mn lies on a 4-fold site of Ga, with 4 N at 2.06 to 2.13 Å. One Si lies on a 4-fold site of Ga, with 4 N at 1.74 to 1.79 Å. Those two atoms are 3.18 Å apart.", "relaxation_energy_eV": {"HSE06": 0.73, "DD-r²SCAN": 0.73, "HISS": 0.82, "r²SCAN": 0.64}, "phonon_energy_meV": {"HSE06": 50, "DD-r²SCAN": 51, "HISS": 53, "r²SCAN": 47}, "Huang_Rhys_factor": {"HSE06": 13.0, "DD-r²SCAN": 13.0, "HISS": 14.0, "r²SCAN": 12.0}}], "electron_capture": {"reaction": "Mn_Ga–Si_Ga(+1) + e⁻ → Mn_Ga–Si_Ga(0)", "centre": "attractive", "energy_released_eV": {"HSE06": 2.01, "DD-r²SCAN": 2.34, "HISS": 2.8, "r²SCAN": 1.34}, "Marcus's_barrier_eV": {"HSE06": 0.62, "DD-r²SCAN": 1.0, "HISS": 1.34, "r²SCAN": 0.23}, "emitted_light_eV": {"HSE06": 1.27, "DD-r²SCAN": 1.61, "HISS": 1.97, "r²SCAN": 0.71}, "its_width_at_0_K_eV": {"HSE06": 0.5, "DD-r²SCAN": 0.51, "HISS": 0.55, "r²SCAN": 0.46}, "absorbed_light_that_frees_the_carrier_eV": {"HSE06": 2.66, "DD-r²SCAN": 2.98, "HISS": 3.51, "r²SCAN": 1.91}, "doubts_on_the_cross_section": "An attractive centre often captures much faster through its hydrogen-like states.", "direct_multiphonon_cross_section_at_300_K_cm²": {"HSE06": 9.9e-20, "DD-r²SCAN": 8.1e-22, "HISS": 1.4e-23, "r²SCAN": 4.2e-17}, "its_range_among_the_hybrids_in_decades": 3.8, "in_HSE06": {"coupling_eV_per_u½Å": 0.011, "coupling_taken_at": "Mn_Ga–Si_Ga(0)", "Sommerfeld_factor_at_300_K": 7.4, "coefficient_at_300_K_cm³_per_s": 2.6e-12, "cross_section_cm²": {"150 K": 5.8e-20, "450 K": 2.9e-19}, "its_activation_energy_near_300_K_eV": 0.05}}, "hole_capture": {"reaction": "Mn_Ga–Si_Ga(0) + h⁺ → Mn_Ga–Si_Ga(+1)", "centre": "neutral", "energy_released_eV": {"HSE06": 1.2, "DD-r²SCAN": 1.35, "HISS": 1.26, "r²SCAN": 1.02}, "barrier_rests_on_an_extended_curve_in": "HSE06, DD-r²SCAN, HISS and r²SCAN", "Marcus's_barrier_eV": {"HSE06": 0.09, "DD-r²SCAN": 0.16, "HISS": 0.08, "r²SCAN": 0.07}, "emitted_light_eV": {"HSE06": 0.55, "DD-r²SCAN": 0.71, "HISS": 0.55, "r²SCAN": 0.45}, "its_width_at_0_K_eV": {"HSE06": 0.43, "DD-r²SCAN": 0.42}, "absorbed_light_that_frees_the_carrier_eV": {"HSE06": 1.94, "DD-r²SCAN": 2.08, "HISS": 2.09, "r²SCAN": 1.66}, "direct_multiphonon_cross_section_at_300_K_cm²": {"HSE06": 4.2e-16, "DD-r²SCAN": 7.4e-17, "HISS": 4.5e-16, "r²SCAN": 8.2e-16}, "its_range_among_the_hybrids_in_decades": 0.8, "in_HSE06": {"coupling_eV_per_u½Å": 0.031, "coupling_taken_at": "Mn_Ga–Si_Ga(+1)", "Sommerfeld_factor_at_300_K": 1.0, "coefficient_at_300_K_cm³_per_s": 4.2e-09, "cross_section_cm²": {"150 K": 4e-16, "450 K": 5.4e-16}, "its_activation_energy_near_300_K_eV": 0.01}}, "agreement_between_methods": {"the_level_lies": {"in the gap's lower half": "HSE06, DD-r²SCAN, HISS and r²SCAN"}, "the_lower_barrier_on_the_curves_is": {"the hole's": "HSE06, DD-r²SCAN, HISS and r²SCAN"}, "the_electron's_capture_is": {"inverted": "HSE06, DD-r²SCAN, HISS and r²SCAN"}, "the_hole's_capture_is": {"inverted": "HSE06, DD-r²SCAN, HISS and r²SCAN"}, "range_of_λ_among_the_hybrids_as_percent_of_its_mean": 11}, "atoms_in_HSE06": {"orbital_that_takes_the_carrier": "By Löwdin's projections at x = 0.5 and one k-point, which can make like atoms differ, it has 44% on Mn1 (mostly d), 19% on N5 (mostly p), 11% on N6 (mostly p) and 10% on N7 (mostly p), and 2% on the half of the atoms that is furthest from the defect.", "bonds_and_near_distances_that_change_most_Å_from_+1_to_0": ["N5–Mn1 1.939 → 2.066", "N6–Mn1 1.953 → 2.065", "N7–Mn1 1.957 → 2.066", "N5–Ga3 1.984 → 1.905", "Ga1–N6 1.964 → 1.903", "Ga2–N7 1.961 → 1.903"], "columns": "atom | place at x = 0, in Å from the defect's middle | move to x = 1, in Å | moments at x = 0 and 1, in μB | Bader charges likewise", "nearest_atoms": ["Mn1 | 0.00 -0.95 1.29 | 0.00 0.05 0.02 | 3.69 4.42 | 1.57 1.33", "Si1 | 0.00 0.95 -1.29 | 0.00 0.00 0.01 | 0.01 0.02 | 3.12 3.12", "N1 | 0.00 0.98 0.47 | 0.00 0.08 -0.01 | 0.07 0.06 | -1.96 -1.98", "N2 | 1.46 1.77 -1.88 | 0.00 0.00 -0.01 | 0.00 0.00 | -1.93 -1.92", "N3 | -1.46 1.77 -1.88 | 0.00 0.00 -0.01 | 0.00 0.00 | -1.93 -1.92", "N4 | 0.00 -0.75 -1.85 | 0.00 0.01 -0.01 | 0.00 0.01 | -1.92 -1.92", "N5 | 0.00 -0.97 3.23 | 0.00 0.05 0.15 | -0.02 0.07 | -1.60 -1.72", "N6 | -1.65 -1.82 0.71 | -0.04 -0.06 -0.07 | 0.03 0.07 | -1.66 -1.72", "N7 | 1.65 -1.82 0.70 | 0.04 -0.06 -0.06 | 0.04 0.07 | -1.66 -1.72", "Ga1 | -1.61 -1.80 -1.25 | 0.00 -0.02 0.00 | 0.01 0.02 | 1.68 1.69", "Ga2 | 1.61 -1.80 -1.26 | 0.00 -0.02 0.00 | 0.01 0.02 | 1.68 1.69", "Ga3 | 0.00 0.91 3.88 | 0.00 0.01 0.04 | 0.01 0.02 | 1.68 1.68"]}, "curves_in_HSE06": {"columns": "x | Q in u½Å | the cell's energy in eV above its own minimum, of Mn_Ga–Si_Ga(+1) | of Mn_Ga–Si_Ga(0). Brackets mark a point that the curve leaves out, as one charge's electrons are changing their state there or before it, and a dash one that wasn't obtained.", "points": ["-1.96 | -2.71 | 2.616 | (5.057)", "-1.47 | -2.04 | 1.416 | (3.779)", "-0.99 | -1.37 | 0.616 | 2.442", "-0.51 | -0.70 | 0.153 | 1.369", "0.00 | 0.00 | 0.000 | 0.591", "0.25 | 0.35 | 0.035 | 0.329", "0.50 | 0.69 | 0.135 | 0.145", "0.75 | 1.04 | 0.295 | 0.036", "1.00 | 1.38 | 0.509 | 0.000", "1.49 | 2.06 | (1.041) | 0.134", "2.05 | 2.83 | – | 0.590", "2.63 | 3.63 | – | 1.389", "3.25 | 4.49 | – | 2.588"]}, "host_crystal": {"primitive_cell_Å": ["3.1839 0.0000 0.0000", "-1.5920 2.7574 0.0000", "0.0000 0.0000 5.1846"], "supercell_matrix": [[3, -1, 1], [-2, -3, 2], [1, -2, -2]], "nearest_image_Å": 12.6, "means_over_directions_in_r²SCAN": {"optical_permittivity": 5.43, "static_permittivity": 9.95, "mean_longitudinal_optical_phonon_meV": 91}, "masses_of_one_band_and_valley_in_HSE06": {"electron": {"density_of_states": 0.2, "harmonic_mean": 0.2}, "hole": {"density_of_states": 1.4, "harmonic_mean": 0.51}}}, "run_times": ["HSE06 relaxation and search for lower electronic states in our DFT code, 3 runs (156 atoms): 32 to 53 s each on one H100.", "HSE06 in our DFT code: both charges' relaxations, the points of both curves, and the searches for lower electronic states (156 atoms): 243 s on one H100.", "HSE06 relaxation of the perfect supercell, and band edges in the primitive cell, in our DFT code (156 atoms): 19 s on one H200.", "HSE06 electron–phonon couplings with the band edges in our DFT code (156 atoms): 177 s on one H100.", "DD-r²SCAN in our DFT code: both charges' relaxations, the points of both curves, and the searches for lower electronic states (156 atoms): 337 s on one H100.", "DD-r²SCAN relaxation of the perfect supercell, and band edges in the primitive cell, in our DFT code (156 atoms): 17 s on one H200.", "HISS in our DFT code: both charges' relaxations, the points of both curves, and the searches for lower electronic states (156 atoms): 308 s on one H100.", "HISS relaxation of the perfect supercell, and band edges in the primitive cell, in our DFT code (156 atoms): 28 s on one H200.", "r²SCAN in our DFT code: both charges' relaxations, the points of both curves, and the searches for lower electronic states (156 atoms): 1,166 s on 32 vCPUs (AMD EPYC 9755).", "r²SCAN relaxation of the perfect supercell, and band edges in the primitive cell, in our DFT code (156 atoms): 12 s on one H200."]}